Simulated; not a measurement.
{"formula": "Fr4CaMg3F12", "space_group": "R-3m", "property": "band gap", "method": {"name": "HSE06, without phonons or spin–orbit coupling, but for the values that name the coupling", "program": "dft"}, "notes": ["The change that spin–orbit coupling makes to the gap is from HSE06 made self-consistent with it.", "Coordinates of k are in the reciprocal axes of the conventional cell.", "The remaining notes are on the crystal's structure and ground state.", "Nearly all the compounds of Fr from which the hull is built are copies of like elements' compounds, so a missing competing phase is likelier than usual."], "values": {"band_gap_eV": 8.43, "gap_type": "indirect", "valence_top_at": "zone-boundary point k = (0.5, 0, 0.5)", "conduction_bottom_at": "Γ", "least_direct_gap_eV": 8.47, "least_direct_gap_at": "Γ", "band_gap_with_spin_orbit_eV": 7.95, "gap_type_with_spin_orbit": "direct, or nearly so", "least_direct_gap_with_spin_orbit_eV": 7.95}, "structure": {"cell": {"a": 6.338, "c": 30.022}, "sites": [["Fr", "6c", 0, 0, 0.1314], ["Fr", "6c", 0, 0, 0.2833], ["Ca", "3a", 0, 0, 0], ["Mg", "3b", 0, 0, 0.5], ["Mg", "6c", 0, 0, 0.4087], ["F", "18h", 0.1355, 0.8645, 0.4563], ["F", "18h", 0.1569, 0.8431, 0.6249]], "relaxed_in": "r²SCAN", "starting_structure": "a guess, made by putting other elements into another crystal's structure, with its cell estimated from like compounds, by learned potentials and a fit to DFT's volumes"}, "ground_state": {"method": "r²SCAN", "program": "dft", "energy_above_hull_meV_per_atom": 0, "band_gap_eV": 7.33, "band_gap_with_spin_orbit_eV": 7.05, "magnetic_order": "none"}, "notes_on_the_results": {"on_the_method": {"known_error": "In our tests on 19 halides to which it gave over 6 eV, HSE06 was 2 eV narrower than the measured gap on average."}}, "run_times": {"this_property": ["HSE06 single point with band energies, 2 runs (20 atoms): 17 s (16 k-points, bands at 1 k-point) and 24 s (25 k-points, bands at 3 k-points) on 32 vCPUs (Intel Xeon).", "HSE06+SOC single point with band energies (20 atoms, 16 k-points, bands at 1 k-point): 12 min on 32 vCPUs (Intel Xeon).", "Together these used 6.6 vCPU-hours."]}}